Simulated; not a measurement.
{"formula": "LaVN2", "space_group": "C2", "property": "band gap", "method": {"name": "HSE06, without phonons or spin–orbit coupling", "program": "dft", "known_error": "In our tests HSE06 left no gap in two magnets that are measured to have one of about 1 eV or more."}, "notes": ["The calculation keeps the crystal's symmetry, so it could miss a gap that needs orbitals or charges to order, or atoms to pair.", "The remaining notes are on the crystal's structure and ground state.", "r²SCAN can give a metal moments that are too large, or that the real one lacks, and can choose the wrong order."], "caution": "The crystal's structure or ground state is in some doubt; see the notes after the results.", "structure": {"cell": {"a": 9.565, "b": 5.703, "c": 6.626, "beta": 90.18}, "sites": [["La", "2a", 0, 0, 0], ["La", "4c", 0.1715, 0.4837, 0.6611], ["V", "2b", 0, 0.0491, 0.5], ["V", "4c", 0.1974, 0.4522, 0.1576], ["N", "4c", 0.0746, 0.2479, 0.316], ["N", "4c", 0.1505, 0.9175, 0.6384], ["N", "4c", 0.2354, 0.7462, 0.0393]], "relaxed_in": "r²SCAN", "starting_structure": "a calculated one from the Alexandria database"}, "values": {"band_gap_eV": 0.0}, "ground_state": {"method": "r²SCAN", "program": "dft", "energy_above_hull_meV_per_atom": 57, "band_gap_eV": 0.0, "magnetic_order": "antiferromagnetic"}, "notes_on_the_results": {"notes": ["The remaining notes are on the crystal's structure and ground state.", "The crystal's relaxation began in space group P3_121 with 12 atoms in the primitive cell, and didn't keep that symmetry.", "Against the structure on which the magnetic orders were first compared, the lowest one's relaxation strains the crystal by up to 2.1% and shifts atoms by up to 0.20 Å."]}, "run_times": {"this_property": ["HSE06 single point with band energies (24 atoms, 45 k-points, bands at 8 k-points, spin-polarised): 2.4 min on 16 vCPUs (AMD EPYC).", "HSE06 single point with band energies (24 atoms, 45 k-points, bands at 8 k-points, spin-polarised): 91 s on 32 vCPUs (AMD EPYC).", "PBEsol+U single point, 5 runs (24 atoms, 12 k-points, spin-polarised): 11 to 20 s each on 4 vCPUs (AMD EPYC), summing to 78 s.", "PBEsol+U search for the lowest filling of the orbitals (24 atoms, 12 k-points, spin-polarised, light settings): 91 s on 4 vCPUs (AMD EPYC).", "Together these used 98 vCPU-minutes."]}}